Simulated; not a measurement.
{"film": "amorphous As₂Se₃", "guest": "Ba", "charge": "0", "method": "Plane-wave PAW DFT in our DFT code, at Γ, in fixed periodic cells with one added atom of the guest. Many starts were proposed by a learned potential, and r²SCAN found every structure here, with a cutoff of 330 eV, coarse grids and a held total spin. Energies are single points at those structures, with a free spin and the program's search for lower electronic states, in r²SCAN, r²SCAN+rVV10 and PBEsol at 570 eV, and in HSE06 and DD-PBE0 at 510 eV. (The cutoffs are smooth, and the program's warnings quote their upper ends, 10% higher.) Another method may prefer another site, spin or path than r²SCAN's. DD-PBE0 is PBE0 with 1/ε∞ of exact exchange, here 0.13. A full shell with a wide gap was tested for a magnetic state only in r²SCAN. There is no spin–orbit coupling, and no thermal or zero-point term. A cell's highest filled and lowest empty Kohn–Sham levels are given where they lie at the guest, shifted for its images, which can put them outside the gap.", "cells": "The film is modelled by 6 periodic cells, with no surface, which were chosen from 10 for a low energy and a wide gap. First a learned NEP potential quenched them from the melt at a median rate of about 0.5 K/ps under 0.3 GPa, and the learned PET-MAD-S 1.6 annealed those. r²SCAN, in an earlier build of our DFT code, then aged each by keeping whichever of over 100 local disturbances lowered it, and r²SCAN+rVV10 relaxed it to zero stress. This record uses 2 of them.", "check_against_measurements": "This film and charge haven't been checked. In the method's main check, which it missed, singly charged ions' barriers in SiO₂ and As₂Se₃ were about a quarter too low. Six looser comparisons were from 56% too low to 31% too high, and four disputed or doubtful measurements were missed by factors of 2 to 9.", "known_errors": "Cells' barriers scatter by a median 21% of their mean. A missed chain leaves a barrier too high, and a missed site too low. Searched twice as hard from another seed, 11 barriers under 2.8 eV moved by a mean of 7% (37% at worst). Higher ones are usually too high: 11 moved by a mean of 12% (39% at worst), mostly downwards. The RPA, at r²SCAN's structures, differed from 113 full shells' barriers by a mean of 4%, and VASP's r²SCAN from 14 barriers by 1%. In cells four times as large, 9 barriers at charge +1 moved by a mean of 1.4%, and 3 other saddles weren't found again. Real films have rarer and deeper traps, and other defects, than a few small cells do.", "film_alone": {"atoms_in_a_cell": {"As": 42, "Se": 63}, "density_g_per_cm3": 4.47, "r²SCAN_permittivity_at_Γ_as_a_median_of_three_cells": {"static": 10.57, "optical": 7.47}, "gap_at_Γ_eV": {"r²SCAN": 1.52, "r²SCAN+rVV10": 1.5, "PBEsol": 1.23, "HSE06": 2.0, "DD-PBE0": 2.0}, "flaws_summed_over_these_cells": {"As with 4 bonds": 1, "Se with 3 bonds": 2, "Se with 1 bonds": 1}}, "definitions": "A cell's barrier is the highest top on the lowest chain of hops found that takes the guest from its lowest site to a site at least 10 Å away, and counts from the lowest site. The search, in r²SCAN, pulled the guest from the low sites in many directions, ran elastic bands between some of them, converged the saddles that mattered, and relaxed to both sides of each. The other methods were run only at the first site and r²SCAN's one or two highest tops, so they can miss their own highest. It's that atom's own barrier, with no field and no other defect. The charge is the whole cell's, and the barrier has no correction for its images. The film's strain energy is that of its atoms as they stand, with the guest taken away, over the untouched film. Its lasting change compares the last site with the first, each emptied and relaxed. Two of the film's atoms count as bonded up to 0.33 Å over their covalent radii's sum, unless both are Si, Ge, B or P and they share two or more N, O or C neighbours. A bond is listed as broken or made only if their distance also changes by over 0.5 Å, and a metal's contacts with metals, Si or Ge aren't listed.", "this_charge's_mean_energy_over_the_stablest_at_mid-gap_eV": {"r²SCAN": 0.0, "HSE06": 0.0}, "mean_barrier_eV": {"r²SCAN": 1.14, "r²SCAN+rVV10": 1.13, "PBEsol": 0.8, "HSE06": 1.1, "DD-PBE0": 1.07}, "methods_spread_percent_of_r²SCAN's": 30, "methods_agree_on_the_cells'_order": false, "rates": {"about": "log₁₀ of the rate a second of such a move, from each method's mean barrier, with an assumed prefactor of 10¹³ a second, no field, and the film and the charge unchanged. An error of 0.2 eV is 1.5 powers of ten at 400 °C.", "100 °C": {"r²SCAN": -2.4, "r²SCAN+rVV10": -2.3, "PBEsol": 2.2, "HSE06": -1.9, "DD-PBE0": -1.5, "r²SCAN's_slowest_and_fastest_cells": [-3.5, -1.4]}, "400 °C": {"r²SCAN": 4.5, "r²SCAN+rVV10": 4.5, "PBEsol": 7.0, "HSE06": 4.8, "DD-PBE0": 5.0, "r²SCAN's_slowest_and_fastest_cells": [3.8, 5.0]}}, "by_cell": {"cell 1": {"search": "253 pulls and 12 bands met 106 sites and 17 converged saddles, in 12,534 force calls, of which the last 4,076 gained little or nothing.", "barrier_eV": {"r²SCAN": 1.06, "r²SCAN+rVV10": 1.07, "PBEsol": 0.96, "HSE06": 1.07, "DD-PBE0": 1.03}, "r²SCAN": {"lowest_site": {"film's_bonds_changed": {"broken": {"Se–Se": 1}, "made": {"As–Se": 1}}, "neighbours_Å": "Se 3.13, Se 3.19, Se 3.33, Se 3.36, Se 3.53, Se 3.68, Se 3.74, Se 3.83, Se 3.88, Se 3.91", "guest's_Bader_charge_e": 1.48, "cell's_moment_μB": 0, "film's_strain_energy_eV": 2.16, "atoms_within_3.6_Å_of_the_guest_xyz": "Se -2.00 0.94 -2.22; Se 1.09 0.40 -2.97; Se 0.84 -0.16 3.22; Se -2.71 -1.97 -0.13; Se 0.28 3.05 1.76"}, "highest_top": {"distance_from_the_lowest_site_Å": 6.2, "film's_bonds_changed_since_then": {"broken": {"As–Se": 2}, "made": {"As–Se": 2}}, "neighbours_Å": "Se 3.10, Se 3.28, Se 3.29, Se 3.38, Se 3.38, Se 3.40, As 3.46, As 3.59, As 3.68", "guest's_Bader_charge_e": 1.45, "cell's_moment_μB": 0, "film's_strain_energy_eV": 2.7, "atoms_within_3.6_Å_of_the_guest_xyz": "Se 1.57 -2.36 1.27; Se -2.15 1.93 1.55; Se 2.46 1.11 -1.89; Se -0.05 -2.88 -1.76; Se 0.97 3.13 0.82; Se -3.03 -1.52 -0.33; As -0.87 -0.53 3.30; As -1.28 3.36 -0.10"}, "hops": [{"top_eV": 0.61, "top_is": "the highest point of a pull or a band, as no saddle converged", "neighbours_at_the_top_Å": "Se 3.09, Se 3.25, Se 3.26, Se 3.33, Se 3.48, Se 3.80, Se 3.82", "next_site_eV": 0.18, "neighbours_there_Å": "Se 3.10, Se 3.20, Se 3.33, Se 3.44, Se 3.51, As 3.53, Se 3.56, Se 3.57, Se 3.63, Se 3.91", "guest_moves_Å": 0.9, "film's_largest_move_Å": 2.7}, {"top_eV": 0.92, "top_is": "the highest point of a pull or a band, as no saddle converged", "neighbours_at_the_top_Å": "Se 3.12, Se 3.21, Se 3.31, Se 3.36, As 3.49, Se 3.57, As 3.63, Se 3.68, Se 3.68", "next_site_eV": 0.15, "neighbours_there_Å": "Se 3.18, Se 3.21, Se 3.42, Se 3.46, As 3.49, Se 3.53, Se 3.69, Se 3.72, Se 3.74, Se 3.80", "guest_moves_Å": 0.2, "film's_largest_move_Å": 1.3, "lesser_sites_passed": 2}, {"top_eV": 0.63, "neighbours_at_the_top_Å": "Se 3.13, Se 3.20, Se 3.31, Se 3.31, Se 3.35, Se 3.62, As 3.77", "next_site_eV": 0.19, "neighbours_there_Å": "Se 3.10, Se 3.32, Se 3.34, As 3.41, Se 3.41, Se 3.42, Se 3.43, Se 3.68, As 3.71", "guest_moves_Å": 4.6, "film's_largest_move_Å": 1.7, "lesser_sites_passed": 1}, {"top_eV": 1.06, "neighbours_at_the_top_Å": "Se 3.10, Se 3.28, Se 3.29, Se 3.38, Se 3.38, Se 3.40, As 3.46, As 3.59, As 3.68", "next_site_eV": 0.45, "neighbours_there_Å": "Se 3.12, As 3.30, Se 3.30, Se 3.33, Se 3.34, As 3.41, Se 3.44, Se 3.55, Se 3.57", "guest_moves_Å": 2.0, "film's_largest_move_Å": 4.1, "lesser_sites_passed": 2}, {"top_eV": 0.72, "neighbours_at_the_top_Å": "As 3.27, As 3.29, Se 3.30, Se 3.30, Se 3.37, Se 3.40, Se 3.67, Se 3.79, Se 3.80, Se 3.89", "next_site_eV": 0.42, "neighbours_there_Å": "Se 3.27, Se 3.27, Se 3.27, As 3.31, Se 3.34, Se 3.37, Se 3.47, As 3.48", "guest_moves_Å": 2.9, "film's_largest_move_Å": 1.1}, {"top_eV": 0.9, "neighbours_at_the_top_Å": "As 3.19, Se 3.22, Se 3.27, Se 3.31, Se 3.35, Se 3.84", "next_site_eV": 0.49, "neighbours_there_Å": "Se 3.19, Se 3.22, Se 3.35, Se 3.36, As 3.37, Se 3.45, Se 3.49, Se 3.53, Se 3.67", "guest_moves_Å": 4.3, "film's_largest_move_Å": 1.0}], "film's_bonds_changed_at_the_end": {"broken": {"As–Se": 2}, "made": {"As–Se": 4}}, "lasting_change_in_the_film_eV": 0.63}}, "cell 2": {"search": "103 pulls and 4 bands met 76 sites and 11 converged saddles, in 5,849 force calls, of which the last 3,764 gained little or nothing.", "barrier_eV": {"r²SCAN": 1.22, "r²SCAN+rVV10": 1.19, "PBEsol": 0.65, "HSE06": 1.13, "DD-PBE0": 1.1}, "r²SCAN": {"lowest_site": {"film's_bonds_changed": {"broken": {"As–Se": 3}, "made": {"As–As": 1, "As–Se": 1}}, "neighbours_Å": "Se 3.17, Se 3.31, Se 3.32, Se 3.44, Se 3.54, Se 3.56, Se 3.64, Se 3.67, Se 3.80", "guest's_Bader_charge_e": 1.5, "cell's_moment_μB": 0, "film's_strain_energy_eV": 2.06, "atoms_within_3.6_Å_of_the_guest_xyz": "Se -2.10 -1.89 1.44; Se -0.92 1.80 2.62; Se 3.08 0.72 1.02; Se -2.49 -1.00 -2.15; Se 0.76 -1.34 -3.19; Se -1.45 3.18 -0.70"}, "highest_top": {"distance_from_the_lowest_site_Å": 8.6, "film's_bonds_changed_since_then": {"broken": {"As–Se": 2, "Se–Se": 1}, "made": {"As–Se": 2, "Se–Se": 1}}, "neighbours_Å": "Se 3.17, Se 3.21, As 3.23, As 3.27, Se 3.31, Se 3.47, Se 3.72", "guest's_Bader_charge_e": 1.46, "cell's_moment_μB": 0, "film's_strain_energy_eV": 2.35, "atoms_within_3.6_Å_of_the_guest_xyz": "Se -0.31 -2.64 -1.73; Se 2.31 0.17 -2.23; As -2.92 1.35 0.38; As 2.90 -0.11 1.52; Se -0.53 1.38 2.96; Se -1.76 2.72 -1.26"}, "hops": [{"top_eV": 0.52, "neighbours_at_the_top_Å": "Se 3.15, Se 3.27, Se 3.33, Se 3.45, Se 3.52, Se 3.57, Se 3.63, Se 3.75", "next_site_eV": 0.35, "neighbours_there_Å": "Se 3.15, Se 3.34, Se 3.35, Se 3.39, Se 3.47, Se 3.59, Se 3.65, Se 3.68", "guest_moves_Å": 0.2, "film's_largest_move_Å": 2.7, "lesser_sites_passed": 1}, {"top_eV": 0.51, "top_is": "the highest point of a pull or a band, as no saddle converged", "neighbours_at_the_top_Å": "Se 3.20, Se 3.31, Se 3.37, Se 3.43, Se 3.50, Se 3.54, Se 3.65, Se 3.69", "next_site_eV": 0.21, "neighbours_there_Å": "Se 3.23, Se 3.27, Se 3.38, Se 3.42, Se 3.48, Se 3.49, Se 3.53, Se 3.85", "guest_moves_Å": 0.5, "film's_largest_move_Å": 2.5, "lesser_sites_passed": 1}, {"top_eV": 1.01, "neighbours_at_the_top_Å": "Se 3.20, Se 3.21, Se 3.40, As 3.46, Se 3.48, Se 3.53, Se 3.53", "next_site_eV": 0.51, "neighbours_there_Å": "Se 3.23, Se 3.29, Se 3.36, Se 3.38, Se 3.39, Se 3.51, As 3.64, As 3.83, As 3.94", "guest_moves_Å": 5.4, "film's_largest_move_Å": 2.5, "lesser_sites_passed": 1}, {"top_eV": 1.22, "neighbours_at_the_top_Å": "Se 3.17, Se 3.21, As 3.23, As 3.27, Se 3.31, Se 3.47, Se 3.72", "next_site_eV": 1.05, "neighbours_there_Å": "Se 3.18, Se 3.18, Se 3.21, Se 3.36, As 3.39, As 3.47, As 3.50, Se 3.51, As 3.52, Se 3.71", "guest_moves_Å": 4.5, "film's_largest_move_Å": 1.4, "lesser_sites_passed": 2}], "film's_bonds_changed_at_the_end": {"broken": {"As–Se": 2, "Se–Se": 1}, "made": {"As–Se": 3, "Se–Se": 1}}, "lasting_change_in_the_film_eV": 1.06}}}, "doubts": ["Some of these results are doubtful; see the notes after them."], "notes_on_the_results": {"doubts": ["At the lowest site in cell 1, the guest binds to or undoes a flaw of the cell's own (As with 4 bonds, Se with 3 bonds), which may hold some of the charge, and may be rarer in a real film.", "In cell 1 the guest leaves the film damaged, so a lower way probably exists, which may be a collective one.", "At the lowest site in cell 2, the guest binds to or undoes a flaw of the cell's own (Se with 1 bonds, Se with 3 bonds), which may hold some of the charge, and may be rarer in a real film.", "In cell 2 the guest leaves the film damaged, so a lower way probably exists, which may be a collective one."]}, "run_times": ["further relaxations at one charge, in r²SCAN at the searches' cutoff, in our DFT code, 2 runs (106 atoms): 91 to 124 s each on one H100.", "a stretch of the search for hops, in r²SCAN at the searches' cutoff, in our DFT code, 2 runs (106 atoms): 588 to 1,299 s each on one H100.", "single points in r²SCAN, with the search for lower states, in our DFT code, 8 runs (105 to 106 atoms): 380 to 3,555 s each on 8 vCPUs (AMD EPYC 9755).", "single points in r²SCAN, then r²SCAN+rVV10, then PBEsol, with the search for lower states, in our DFT code, 5 runs (106 atoms): 506 to 643 s each on 8 vCPUs (AMD EPYC 9755).", "single points in HSE06, then DD-PBE0, with the search for lower states, in our DFT code, 5 runs (106 atoms): 49 to 69 s each on one H100.", "relaxations of the film with the guest taken out, in r²SCAN at the searches' cutoff, in our DFT code, 2 runs (105 atoms): 800 to 927 s each on 4 vCPUs (AMD EPYC 9755)."]}